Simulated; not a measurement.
{"formula": "Bi2Te", "space_group": "I4_1/amd", "property": "Bader charges", "method": {"name": "r²SCAN+rVV10, with Bader's analysis of the density", "program": "our DFT code", "known_error": "In our tests on over 100 crystals, our DFT code's and VASP's mean charges of an element differed by 0.01 e in the median, and by about 0.3 e at most, in perchlorates, where our DFT code's match a calculation with all the electrons."}, "notes": ["A Bader charge is not an oxidation state: in a salt it's usually smaller, and in an alloy it also counts how the atoms share the space.", "Our own script averages the atoms' charges, and gives any maximum of the density on a bond between two like atoms of a non-metal or metalloid to those atoms.", "Electrons between the atoms, as in an electride, count as an atom's unless the density has a maximum there.", "The values leave out spin–orbit coupling."], "caution": "The crystal's structure or ground state is in some doubt; see the notes after the results.", "values": {"mean_charges_e": {"Bi": 0.28, "Te": -0.56}, "mean_basin_volumes_Å3": {"Bi": 32.1, "Te": 40.0}}, "structure": {"origin_choice": 2, "cell": {"a": 8.215, "c": 6.18}, "sites": [["Bi", "8c", 0, 0, 0], ["Te", "4b", 0, 0.25, 0.375]], "relaxed_in": "r²SCAN+rVV10", "starting_structure": "a calculated one from the Alexandria database"}, "ground_state": {"method": "r²SCAN+rVV10", "program": "our DFT code", "energy_above_hull_meV_per_atom": 101, "magnetic_order": "none"}, "notes_on_the_results": {"notes": ["The remaining notes are on the crystal's structure and ground state.", "Another structure of this formula, one built by analogy with a form of Sb₂Te, in space group P-3m1, lies 87 meV per atom below the crystal."]}, "run_times": {"this_property": ["Our DFT code, r²SCAN+rVV10 single point with Bader charges (6 atoms, 8×8×8 k-mesh): 20 s on 4 vCPUs (AMD EPYC)."]}}